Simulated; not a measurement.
{"formula": "TlH4Cl", "space_group": "C2/m", "property": "refractive index and optical absorption", "method": {"name": "r²SCAN+rVV10 by independent particles, moved to HSE06's gap, without excitons, local fields, phonons or spin–orbit coupling", "program": "dft", "known_error": "In our tests on 54 crystals with direct gaps over 1.2 eV, it missed the refractive index measured below the gap by 3% on average, while Abbe numbers were about a quarter too high, and absorption near the edge was often only half the measured."}, "notes": ["Local fields would lower the index and the absorption most for light polarised perpendicular to its layers. In our tests on four layered semiconductors, that index less the one within the layers was 0.2 to 0.6 too high, so a large birefringence may be half the real one, and a small one many times too small or of the wrong sign. If p, d or f levels of Tl form a band edge, spin–orbit coupling mixes them, which can shrink the spread between polarisations.", "The onsets share the error of HSE06's gap. In our tests on ten halides of Tl or Pb, HSE06 without spin–orbit coupling missed the measured gap by 0.3 eV on average, either way.", "In our tests on five halides of Tl or Pb, HSE06's gap with the coupling was 0.4 to 1.0 eV narrower than the measured one.", "Coordinates of k are in the reciprocal axes of the conventional cell.", "The remaining notes are on the crystal's structure and ground state.", "Without spin–orbit coupling, the gap in r²SCAN+rVV10 of a halide of Tl or Pb is typically about 10% too narrow.", "With spin–orbit coupling a gap in r²SCAN+rVV10 is usually too narrow, so it needn't be nearer the real one than the gap without."], "caution": "Some of these results are doubtful; see the notes after them.", "values": {"refractive_index_at_long_wavelengths": 1.83, "electronic_permittivity": 3.34, "refractive_index_at_589_nm": 1.89, "refractive_index_at_589_nm_by_polarisation": {"nearly perpendicular to the bc plane": 1.71, "along b": 1.95, "at 8° from c": 1.99}, "birefringence_at_long_wavelengths": 0.238, "birefringence_at_589_nm": 0.281, "abbe_number": 18, "onset_of_direct_absorption_at_1_per_μm_eV": 3.84, "onset_above_band_gap_eV": 0.05, "onset_of_direct_absorption_at_10_per_μm_eV": 4.41, "direct_absorption_at_589_nm_per_μm": 0, "efficiency_of_an_ideal_solar_cell_0.5_μm_thick_by_direct_absorption_percent": 0.2}, "structure": {"cell": {"a": 11.122, "b": 4.378, "c": 4.421, "beta": 112.39}, "sites": [["Tl", "2a", 0, 0, 0], ["H", "4i", 0.2334, 0, 0.7206], ["H", "4i", 0.2822, 0, 0.8928], ["Cl", "2d", 0, 0.5, 0.5]], "relaxed_in": "r²SCAN+rVV10", "starting_structure": "a calculated one from the Alexandria database"}, "ground_state": {"method": "r²SCAN+rVV10", "program": "dft", "energy_above_hull_meV_per_atom": 59, "magnetic_order": "none"}, "notes_on_the_results": {"notes": ["Every transition is moved up by 0.52 eV, which makes the least direct gap 3.82 eV, as in HSE06. The band gap in HSE06 is 3.79 eV, and without phonons nothing is absorbed between the two.", "The transition across r²SCAN+rVV10's least direct gap, at the zone-boundary point k = (0.5, 0.5, 0), is allowed: its Kane energy 2|p|²/m is 1.71 eV, as a mean over polarisations.", "Some polarisation reaches 1 per μm at 3.82 eV, and at 4.16 eV all of them do, a spread of 0.34 eV. The first polarisation lies along b and the last nearly perpendicular to the bc plane, 90° apart.", "Up to 11 eV, the mean ε₂, smoothed by 0.1 eV, has peaks of 5.4 at 6.0 eV and 3.7 at 8.4 eV.", "Spin–orbit coupling, which is left out, narrows the least direct gap by 0.41 eV, and may move the onsets by as much.", "The remaining notes are on the crystal's structure and ground state.", "The crystal's relaxation began in space group P-1 with 6 atoms in the primitive cell, and ended within 0.03 Å of the higher symmetry of space group C2/m."]}, "run_times": {"this_property": ["HSE06 single point with band energies (6 atoms, 60 k-points, bands at 6 k-points): 7 s on 16 vCPUs (Intel Xeon).", "r²SCAN+rVV10 single point with independent-particle optics (6 atoms, 200 k-points, 100-point k-mesh for the optics, 33 bands, k·p interpolation between the k-points): 29 s on 4 vCPUs (Intel Xeon).", "r²SCAN+rVV10 single point with independent-particle optics (6 atoms, 200 k-points, 1 k-point for the optics, 11 empty bands): 7 s on 4 vCPUs (Intel Xeon).", "Together these used 4.3 vCPU-minutes."]}}